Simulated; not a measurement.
{"formula": "BiInS3", "space_group": "Pnma", "property": "spin–orbit splittings at the band edges", "method": {"name": "r²SCAN with spin–orbit coupling", "program": "dft", "known_error": "In our tests on 11 semiconductors with no atom heavier than tellurium, r²SCAN's split-off energies were typically 5% under the measured ones (in Carrier and Wei, arXiv:cond-mat/0403409), while its gaps are usually too narrow, and its spin splittings have had only one test against measurement (Sakano et al., arXiv:1205.3005)."}, "notes": ["The bands, and so the gap, were made self-consistent with spin–orbit coupling, with no atom moved.", "The crystal has an inversion, which with time reversal keeps every level twofold, so no band's spins are split.", "Coordinates of k are in the reciprocal axes of the conventional cell.", "The remaining notes are on the crystal's structure and ground state.", "Without spin–orbit coupling, the gap in r²SCAN+rVV10 of a compound of Pb, Bi or Po can be far wider than the real one, as it is in PbTe and Bi₂Te₃.", "With spin–orbit coupling a gap in r²SCAN+rVV10 is usually too narrow, so it needn't be nearer the real one than the gap without."], "caution": "The crystal's structure or ground state is in some doubt; see the notes after the results.", "structure": {"cell": {"a": 9.333, "b": 3.903, "c": 13.11}, "sites": [["Bi", "4c", 0.0166, 0.25, 0.155], ["In", "4c", 0.1571, 0.25, 0.5428], ["S", "4c", 0.1605, 0.25, 0.9776], ["S", "4c", 0.3053, 0.25, 0.7095], ["S", "4c", 0.4965, 0.25, 0.1153]], "relaxed_in": "r²SCAN+rVV10", "starting_structure": "a calculated one from the Alexandria database"}, "values": {"r²SCAN_gap_without_the_coupling_eV": 1.76, "r²SCAN_gap_with_the_coupling_eV": 1.44, "valence_top_at": "near k = (0.12, 0.19, 0)", "conduction_bottom_at": "Γ", "valence_spin_splitting_meV": 0, "valence_spin_splitting_coefficient_α_eV_Å": 0, "conduction_spin_splitting_meV": 0, "conduction_spin_splitting_coefficient_α_eV_Å": 0}, "measured": ["Measured on InBiS3 (Pnma): band gap 1.3 eV (film, 500 nm, optical absorption)."], "ground_state": {"method": "r²SCAN+rVV10", "program": "dft", "energy_above_hull_meV_per_atom": 0, "magnetic_order": "none"}, "notes_on_the_results": {"notes": ["Without the coupling, neither edge is a threefold level that lies clear of the other bands, so no split-off energy is given.", "The remaining notes are on the crystal's structure and ground state.", "Learned potentials relaxed some other structures of this formula and put them higher, and DFT didn't calculate them, so one may still be lower."]}, "run_times": {"this_property": ["r²SCAN single point, 2 runs (20 atoms): 10 s (20 k-points) and 20 s (84 k-points) on 4 vCPUs (AMD EPYC).", "r²SCAN single point with band energies, 2 runs (20 atoms, 20 k-points): 10 s (bands at 32 k-points) and 13 s (bands at 67 k-points) on 16 vCPUs (AMD EPYC).", "r²SCAN single point with band energies, 2 runs (20 atoms, 20 k-points): 15 s (bands at 10 k-points) and 16 s (bands at 17 k-points) on 4 vCPUs (AMD EPYC).", "r²SCAN+SOC single point with band energies (20 atoms, 20 k-points, with a search for the band edges over many further k-points): 17 s on 16 vCPUs (AMD EPYC).", "Together these used 15 vCPU-minutes."]}}